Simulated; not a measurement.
{"formula": "Cu3O2(BO3)", "space_group": "P2_1/c", "property": "electric field gradients and quadrupole couplings", "method": {"name": "r²SCAN", "program": "dft", "known_error": "In our tests on 74 crystals, none a known magnet or with a U, 83 quadrupole couplings lay typically 10% from the measured ones, but small ones can be far off, and in four salts with nearly degenerate d orbitals Fe's Mössbauer splittings were mostly 1.6 to 3 times too large."}, "notes": ["The gradients are for atoms at rest. Vzz is the tensor's principal value of largest size. A coupling is the size of eQVzz/h, for the isotope's tabulated quadrupole moment Q (Stone, IAEA, INDC(NDS)-0833, 2021). A site's number counts its element's sites in the structure's order.", "The gradients are those of the magnetic state, whose order, uneven filling of the orbitals or slight distortion can give a site a gradient or an asymmetry that the structure's symmetry forbids. Where it makes a site's atoms differ, the largest is given. An NQR line leaves out the hyperfine field of that order, which would split it.", "The remaining notes are on the crystal's structure and ground state.", "r²SCAN can choose the wrong magnetic order, or give one to a crystal that really has none."], "caution": "Some of these results are doubtful; see the notes after them.", "values": {"sites": {"Cu1": {"Vzz_1e21_V_per_m2": -9.59, "asymmetry": 0.25, "Vzz_axis": "at 88° to its shortest bond (to O)", "isotope": "63Cu", "quadrupole_coupling_size_MHz": 51.0, "highest_NQR_line_MHz": 25.8}, "Cu2": {"Vzz_1e21_V_per_m2": -6.28, "asymmetry": 0.28, "Vzz_axis": "at 85° to its shortest bond (to O)", "isotope": "63Cu", "quadrupole_coupling_size_MHz": 33.4, "highest_NQR_line_MHz": 16.9}, "Cu3": {"Vzz_1e21_V_per_m2": -11.4, "asymmetry": 0.14, "Vzz_axis": "at 86° to its shortest bond (to O)", "isotope": "63Cu", "quadrupole_coupling_size_MHz": 60.9, "highest_NQR_line_MHz": 30.6}, "Cu4": {"Vzz_1e21_V_per_m2": -14.6, "asymmetry": 0.17, "Vzz_axis": "at 90° to its shortest bond (to O)", "isotope": "63Cu", "quadrupole_coupling_size_MHz": 77.5, "highest_NQR_line_MHz": 38.9}, "B": {"Vzz_1e21_V_per_m2": 2.52, "asymmetry": 0.09, "isotope": "11B", "quadrupole_coupling_size_MHz": 2.47, "highest_NQR_line_MHz": 1.24}, "O1": {"Vzz_1e21_V_per_m2": 7.75, "asymmetry": 0.53, "isotope": "17O", "quadrupole_coupling_size_MHz": 4.8, "highest_NQR_line_MHz": 1.37}, "O2": {"Vzz_1e21_V_per_m2": -8.22, "asymmetry": 0.59, "isotope": "17O", "quadrupole_coupling_size_MHz": 5.09, "highest_NQR_line_MHz": 1.44}, "O3": {"Vzz_1e21_V_per_m2": -5.92, "asymmetry": 0.85, "isotope": "17O", "quadrupole_coupling_size_MHz": 3.66, "highest_NQR_line_MHz": 0.992}, "O4": {"Vzz_1e21_V_per_m2": -6.87, "asymmetry": 0.71, "isotope": "17O", "quadrupole_coupling_size_MHz": 4.25, "highest_NQR_line_MHz": 1.18}, "O5": {"Vzz_1e21_V_per_m2": -5.87, "asymmetry": 0.7, "isotope": "17O", "quadrupole_coupling_size_MHz": 3.63, "highest_NQR_line_MHz": 1.01}}}, "structure": {"cell": {"a": 3.238, "b": 11.666, "c": 9.705, "beta": 101.54}, "sites": [["Cu", "2a", 0, 0, 0], ["Cu", "2d", 0.5, 0, 0.5], ["Cu", "4e", -0.0069, 0.2192, 0.4934], ["Cu", "4e", 0.509, 0.6157, 0.262], ["B", "4e", 0.4797, 0.6371, 0.7442], ["O", "4e", -0.1156, 0.0767, 0.3947], ["O", "4e", 0.0459, 0.1439, 0.0909], ["O", "4e", 0.475, 0.7388, 0.6716], ["O", "4e", 0.4325, 0.537, 0.6669], ["O", "4e", 0.4712, 0.1385, 0.6131]], "relaxed_in": "r²SCAN", "starting_structure": "a calculated one from the Materials Project"}, "ground_state": {"method": "r²SCAN", "program": "dft", "energy_above_hull_meV_per_atom": 28, "magnetic_order": "antiferromagnetic"}, "notes_on_the_results": {"notes": ["By Löwdin's projections, Cu1's d orbitals hold 9.27 electrons, and dxy + dx²−y² − (dxz + dyz)/2 − dz² is −0.60, with z along the axis of Vzz; Cu3's d orbitals hold 9.27 electrons, and dxy + dx²−y² − (dxz + dyz)/2 − dz² is −0.59, with z along the axis of Vzz; Cu4's d orbitals hold 9.20 electrons, and dxy + dx²−y² − (dxz + dyz)/2 − dz² is −0.66, with z along the axis of Vzz. These counts move charge from anions to cations, so they compare only between sites with like neighbours, and to about 0.03 electron. A positive imbalance makes Vzz more positive, but uneven p orbitals, which aren't counted, often outweigh it.", "Where the asymmetry is near 1, Vzz's sign and axis say little.", "The remaining notes are on the crystal's structure and ground state.", "The crystal's relaxation moved far from the starting structure.", "Without a U, the gap in r²SCAN of a compound with moments on an open d shell can be several times too narrow."]}, "run_times": {"this_property": ["r²SCAN single point with electric field gradients (36 atoms, 108 k-points, spin-polarised): 1.9 min on 16 vCPUs (AMD EPYC).", "r²SCAN single point (36 atoms, 108 k-points, spin-polarised): 2.0 min on 16 vCPUs (AMD EPYC).", "Together these used 64 vCPU-minutes."]}}